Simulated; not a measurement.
{"formula": "Ir3Ga", "space_group": "Imm2", "property": "band gap", "method": {"name": "HSE06, without phonons or spin–orbit coupling", "program": "dft", "known_error": "In our tests HSE06 closed several narrow gaps, of up to 0.3 eV, and an optical one of 0.75 eV. A zero can also be false where the real crystal has a lower symmetry."}, "values": {"band_gap_eV": 0.0, "band_gap_with_spin_orbit_eV": null}, "structure": {"cell": {"a": 2.748, "b": 8.701, "c": 4.74}, "sites": [["Ir", "2a", 0, 0, 0], ["Ir", "4d", 0, 0.2466, 0.3381], ["Ga", "2b", 0, 0.5, 0.0022]], "relaxed_in": "r²SCAN", "starting_structure": "a calculated one from the Alexandria database"}, "ground_state": {"method": "r²SCAN", "program": "dft", "energy_above_hull_meV_per_atom": 71, "band_gap_eV": 0.0, "band_gap_with_spin_orbit_eV": 0.0, "magnetic_order": "none"}, "notes_on_the_results": {"notes": ["HSE06 with spin–orbit coupling wasn't run, since so plain a metal would have no gap with it either.", "The remaining notes are on the crystal's structure and ground state.", "Started from a learned potential's guess instead, DFT relaxes the crystal into another form, with space group Imm2 and 14.31 Å³ per atom, which is 4 meV per atom lower."]}, "run_times": {"this_property": ["HSE06 single point with band energies (4 atoms, 300 k-points, bands at 8 k-points): 18 s on 16 vCPUs (AMD EPYC)."]}}